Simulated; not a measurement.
{"material": "amorphous Hf₉₄Si₆ oxide", "family": "amorphous high-κ oxides", "design": {"base": "Hf", "second": "Si", "second_percent": 6, "third": null, "third_percent": 0, "fourth": null, "fourth_percent": 0, "nitrogen": 0}, "nominal_atomic_percent": {"Hf": 31.33, "O": 66.67, "Si": 2.0}, "method": "One cell of this glass, which learned potentials quenched from the melt and DFT then relaxed. One cell's values scatter about the glass's. Springs kept the hot anions from pairing. So fast a quench leaves more disorder than a real glass has, and the composition may really crystallise or unmix. VASP then calculated the cells in r²SCAN+rVV10 at one k-point, without spin. A cell counts as relaxed if no force is over 0.15 eV/Å. A learned potential proposes how the ions follow a strain or a field, and directions in which it slides are pinned. That can leave one cell's modulus a fifth too high. The moduli are Voigt's averages, an upper bound. Neighbours are counted within 1.32 times the cation's usual distance to its three nearest anions, and their means are over the cations. The mean bond length averages each kind of bond's median. The formation energy is from the elements' crystals and molecules, whose runs had their own cutoff and k-meshes, with no correction. The electrons' responses are plain r²SCAN's. The spectrum is of independent electrons on a finer mesh, with the empty bands raised by HSE06's shift. Tauc's line is fitted where α is 30,000 to 200,000 per cm, and no gap is given where it ends well below the cells' lowest transitions. The index is at 633 nm, from ε∞ in a finite field, with that spectrum's dispersion.", "check_against_measurements": {"summary": "Against measurements on dense films and bulk glasses of oxides and oxynitrides, this method's mean error, and its root-mean-square error in a change, were: density 1% low and 5% (45 cases); Young's modulus 18% low and 21% (29 cases); index 1% high and 3% (34 cases); dielectric constant κ 3% low and 37% (76 cases); Tauc gap 13% low and 23% (31 cases, and 1 with no value). Over amorphous materials of all sorts, they were 1% high and 2% for 50 bond lengths, and 1% high and 13% for 53 coordination numbers. No formation energy or thermal conductivity was compared.", "properties": {"density": {"bar": "met", "least_change_taken_as_resolved": "12%"}, "Young's modulus": {"bar": "missed, with an error in a change of 21% (23% among films), against a bar of 11% and 64% for predicting no change", "least_change_taken_as_resolved": "26%"}, "refractive index": {"bar": "missed, with an error in a change of 4.1% among films, against a bar of 3.5% and 19% for predicting no change", "least_change_taken_as_resolved": "7%"}, "dielectric constant κ": {"bar": "missed, with an error in a change of 37% (45% among films), against a bar of 15% and 90% for predicting no change", "least_change_taken_as_resolved": "57%"}, "Tauc gap": {"bar": "missed, with an error in a change of 23%, against a bar of 9% and 39% for predicting no change", "least_change_taken_as_resolved": "26%"}, "mean bond length": {"bar": "missed, with an error in a change of 2.7% among films, against a bar of 2% and 22% for predicting no change", "least_change_taken_as_resolved": "4%"}, "mean coordination number": {"bar": "missed, with an error in a change of 13% (15% among films), against a bar of 10% and 69% for predicting no change", "least_change_taken_as_resolved": "17%"}}}, "atoms_in_the_cell": {"Hf": 31, "O": 66, "Si": 2}, "density_g_per_cm3": 9.212, "youngs_modulus_gpa": 157.545, "mean_coordination": 6.364, "mean_bond_length_angstrom": 2.095, "formation_energy_ev_per_atom": -3.683, "static_dielectric_constant": 17.893, "refractive_index": 2.076, "tauc_gap_ev": 5.557, "bulk_modulus_gpa": 138.647, "shear_modulus_gpa": 60.103, "electronic_dielectric_constant": 4.187, "hse06_gap_between_levels_at_gamma_ev": 5.302, "failures": [], "structure_from_the_learned_potential": {"cubic_cell_side_angstrom": 10.662, "positions_angstrom": {"Hf": [[7.319, 6.093, 6.277], [2.118, 7.054, 4.802], [7.538, 4.443, 2.852], [7.528, 9.821, 6.773], [5.635, 7.517, 8.913], [0.545, 9.82, 7.392], [3.946, 1.655, 2.339], [10.636, 2.525, 1.896], [10.421, 4.619, 4.602], [2.606, 4.495, 2.332], [9.155, 0.924, 9.857], [1.628, 9.397, 1.902], [3.521, 4.51, 8.446], [2.314, 6.849, 10.616], [4.708, 4.249, 4.814], [1.894, 1.783, 4.988], [4.625, 9.976, 0.058], [8.14, 4.754, 9.202], [0.542, 4.248, 9.66], [4.199, 9.45, 4.37], [9.381, 8.124, 4.499], [6.883, 7.797, 2.07], [1.891, 1.303, 10.331], [10.624, 6.378, 7.331], [9.439, 1.534, 5.264], [10.017, 6.309, 1.607], [8.921, 8.375, 9.545], [4.118, 0.261, 7.558], [9.234, 10.527, 2.28], [5.251, 5.124, 0.504], [6.275, 2.177, 10.177]], "O": [[4.716, 9.294, 8.822], [0.015, 2.488, 10.44], [9.514, 4.313, 2.231], [10.091, 4.468, 8.062], [8.843, 1.587, 1.258], [2.464, 9.838, 7.471], [3.578, 8.049, 5.636], [10.37, 1.268, 3.467], [3.52, 6.077, 1.324], [0.44, 8.088, 5.926], [3.201, 1.583, 6.375], [6.922, 3.817, 0.761], [7.614, 8.033, 5.699], [3.069, 0.186, 1.192], [5.387, 8.581, 3.15], [8.136, 2.722, 9.346], [1.213, 5.536, 5.945], [1.695, 5.793, 8.817], [0.563, 0.381, 1.242], [3.423, 2.945, 3.91], [2.056, 2.532, 1.422], [9.162, 9.831, 0.288], [8.674, 3.534, 4.517], [5.559, 10.167, 6.222], [5.405, 1.067, 1.011], [8.513, 6.55, 3.114], [2.992, 8.682, 0.272], [2.234, 3.146, 9.187], [5.722, 1.87, 8.056], [0.549, 0.562, 5.974], [2.666, 0.356, 3.705], [3.347, 5.535, 4.009], [8.065, 9.104, 3.052], [4.959, 3.768, 9.588], [5.682, 6.585, 7.208], [4.242, 3.634, 1.54], [4.071, 6.225, 9.528], [10.588, 9.156, 3.102], [6.084, 3.012, 3.219], [1.214, 5.137, 0.842], [0.248, 2.951, 5.671], [8.596, 6.471, 8.065], [5.18, 0.674, 3.737], [6.666, 5.977, 9.86], [1.039, 3.606, 3.376], [5.991, 2.466, 5.555], [0.594, 0.401, 9.108], [7.817, 1.031, 3.945], [9.149, 10.128, 8.218], [7.26, 8.61, 8.417], [9.365, 6.141, 5.629], [6.483, 5.223, 4.659], [0.729, 7.74, 0.93], [0.044, 8.014, 8.619], [8.554, 7.428, 0.673], [3.717, 0.853, 9.504], [7.215, 4.093, 7.278], [5.899, 8.384, 0.359], [0.498, 6.348, 3.459], [7.146, 0.449, 9.834], [6.227, 5.878, 2.122], [9.098, 9.995, 5.498], [4.024, 4.331, 6.604], [7.97, 1.427, 6.757], [9.591, 5.266, 10.473], [2.621, 8.427, 3.332]], "Si": [[6.775, 2.524, 7.024], [6.379, 1.682, 4.121]]}}, "structure_relaxed_by_dft": {"cubic_cell_side_angstrom": 10.62, "positions_angstrom": {"Hf": [[7.295, 6.065, 6.265], [2.123, 7.018, 4.794], [7.519, 4.425, 2.828], [7.488, 9.778, 6.753], [5.573, 7.492, 8.845], [0.523, 9.771, 7.354], [3.938, 1.66, 2.312], [10.597, 2.502, 1.897], [10.38, 4.597, 4.598], [2.595, 4.485, 2.317], [9.108, 0.91, 9.82], [1.646, 9.383, 1.917], [3.494, 4.497, 8.388], [2.283, 6.844, 10.56], [4.708, 4.231, 4.774], [1.867, 1.783, 4.923], [4.637, 9.943, 0.06], [8.087, 4.726, 9.206], [0.533, 4.221, 9.618], [4.174, 9.421, 4.368], [9.353, 8.087, 4.494], [6.854, 7.752, 2.066], [1.888, 1.3, 10.273], [10.586, 6.344, 7.321], [9.415, 1.515, 5.262], [9.986, 6.294, 1.605], [8.87, 8.318, 9.501], [4.102, 0.282, 7.533], [9.196, 10.47, 2.268], [5.217, 5.139, 0.488], [6.222, 2.169, 10.128]], "O": [[4.694, 9.282, 8.783], [0.002, 2.471, 10.404], [9.494, 4.294, 2.219], [10.023, 4.434, 8.033], [8.792, 1.583, 1.266], [2.441, 9.819, 7.476], [3.563, 8.02, 5.649], [10.345, 1.253, 3.466], [3.494, 6.073, 1.312], [0.452, 8.049, 5.921], [3.2, 1.556, 6.294], [6.923, 3.839, 0.707], [7.587, 8.003, 5.678], [3.067, 0.198, 1.171], [5.363, 8.562, 3.137], [8.093, 2.688, 9.304], [1.217, 5.494, 5.938], [1.673, 5.769, 8.762], [0.556, 0.386, 1.236], [3.414, 2.936, 3.874], [2.055, 2.532, 1.405], [9.102, 9.785, 0.295], [8.638, 3.504, 4.492], [5.526, 10.123, 6.191], [5.409, 1.066, 1.027], [8.48, 6.508, 3.104], [2.982, 8.663, 0.272], [2.226, 3.126, 9.139], [5.693, 1.868, 8.014], [0.57, 0.561, 5.945], [2.627, 0.333, 3.652], [3.34, 5.514, 3.987], [8.034, 9.05, 3.054], [4.938, 3.772, 9.532], [5.626, 6.542, 7.15], [4.239, 3.632, 1.52], [4.032, 6.208, 9.484], [10.553, 9.116, 3.109], [6.07, 2.985, 3.18], [1.206, 5.118, 0.83], [0.247, 2.938, 5.668], [8.564, 6.455, 8.053], [5.143, 0.67, 3.732], [6.624, 5.988, 9.804], [1.049, 3.57, 3.383], [5.984, 2.466, 5.523], [0.569, 0.416, 9.069], [7.794, 0.994, 3.944], [9.105, 10.07, 8.198], [7.214, 8.559, 8.371], [9.327, 6.114, 5.609], [6.482, 5.197, 4.634], [0.725, 7.724, 0.947], [0.059, 7.975, 8.612], [8.506, 7.394, 0.684], [3.745, 0.9, 9.479], [7.195, 4.087, 7.263], [5.867, 8.33, 0.355], [0.505, 6.311, 3.454], [7.077, 0.419, 9.778], [6.183, 5.846, 2.123], [9.096, 9.949, 5.507], [4.028, 4.29, 6.563], [7.949, 1.42, 6.746], [9.564, 5.277, 10.421], [2.621, 8.376, 3.329]], "Si": [[6.756, 2.522, 6.994], [6.36, 1.661, 4.1]]}}, "run_times": ["melt and quench on the learned potential PET-MAD-S 1.6 (with VASP's single points, to correct its pressure), 6 runs (99 atoms): 3,833 to 8,367 s each on 4 vCPUs (AMD EPYC, Intel Xeon).", "r²SCAN+rVV10 relaxation in VASP, 6 runs (99 atoms): 247 to 392 s each on 16 vCPUs (AMD EPYC, Intel Xeon).", "r²SCAN response to a field in VASP, 4 runs (99 atoms): 1,211 to 1,835 s each on 16 vCPUs (AMD EPYC).", "r²SCAN+rVV10 force constants in VASP, 4 runs (99 atoms): 542 to 768 s each on 16 vCPUs (AMD EPYC).", "r²SCAN+rVV10 elastic constants in VASP, 6 runs (99 atoms): 840 to 1,794 s each on 16 vCPUs (AMD EPYC, Intel Xeon).", "HSE06 levels in VASP, 4 runs (99 atoms): 193 to 329 s each on 16 vCPUs (AMD EPYC).", "r²SCAN optical spectrum in VASP, 4 runs (99 atoms): 517 to 1,140 s each on 16 vCPUs (AMD EPYC)."]}